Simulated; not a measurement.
{"formula": "Ni2TiSn", "space_group": "Fm-3m", "property": "relaxed structure and ground state", "method": {"name": "AM05", "program": "VASP 6.6.1", "in_general": "The crystal is relaxed with density functional theory in VASP, a plane-wave PAW code, using AM05, a GGA functional, with spin. DFT starts from a learned potential's guess (PET-MAD or PET-OMat) where that lies near the starting structure, and from the starting structure too where the guess goes far. A few collinear magnetic orders are tried wherever a moment survives, and the relaxation keeps the starting symmetry unless such an order lowers it. All this is at 0 K, for perfectly ordered crystals, without zero-point energy, spin–orbit coupling, a Hubbard U or long-range dispersion forces. VASP gives the energies, forces and stresses, and our own optimiser moves the atoms and the cell, with the stress corrected for the finite cutoff."}, "values": {"volume_Å3_per_atom": 13.72, "density_g_per_cm3": 8.59, "formation_energy_eV_per_atom": -0.49, "band_gap_eV": 0.0, "magnetic_order": "none"}, "structure": {"cell": {"a": 6.033}, "sites": [["Ni", "8c", 0.25, 0.25, 0.25], ["Ti", "4a", 0, 0, 0], ["Sn", "4b", 0.5, 0.5, 0.5]], "relaxed_in": "AM05", "starting_structure": "a measured one from the Crystallography Open Database", "before_relaxation": {"space_group": "Fm-3m", "cell": {"a": 6.089}, "sites": [["Ni", "8c", 0.25, 0.25, 0.25], ["Ti", "4a", 0, 0, 0], ["Sn", "4b", 0.5, 0.5, 0.5]]}}, "measured": ["Measured at an unlisted temperature: a = 6.089 Å (Jeitschko, Metallurgical Transactions 1, 3159, 1970; COD 1538588). The relaxed volume is 2.7% smaller."], "notes_on_the_results": {"notes": ["Relaxed Ni₂TiSn: space group Fm-3m, 4 atoms in the primitive cell, 13.72 Å³ per atom, 8.59 g/cm³", "Neighbours: Ni has 4 Sn at 2.61 Å, 4 Ti at 2.61 Å and 6 Ni at 3.02 Å. Ti has 8 Ni at 2.61 Å and 6 Sn at 3.02 Å. Sn has 8 Ni at 2.61 Å and 6 Ti at 3.02 Å.", "Formation energy: −0.490 eV per atom, from ferromagnetic fcc Ni (space group Fm-3m), ω-Ti (space group P6/mmm; AM05 puts this form 16 meV per atom lower than hcp Ti) and grey Sn (space group Fd-3m).", "Magnetism: no moments. No lower state came from starting with parallel spins.", "Band gap (AM05): none, so it is a metal. The density of states at the Fermi level, averaged over about 0.1 eV, is 0.62 per eV per atom."]}, "run_times": {"this_calculation": ["VASP, AM05 single point, 3 runs (4 atoms, light settings): from 16 s (432 k-points) to 25 s (432 k-points, spin-polarised) on 16 vCPUs, summing to 58 s.", "The learned potential PET-OMat, finite-difference Hessian to precondition DFT's relaxation, 2 runs (4 atoms): 7 to 8 s each on 4 vCPUs (Intel Xeon).", "VASP, AM05 relaxation, 2 runs (4 atoms): 70 s (7×7×7 k-mesh, 4 steps) and 1.8 min (2,000 k-points, 5 steps) on 16 vCPUs (AMD EPYC).", "VASP, AM05 single point with band energies (4 atoms, 9×9×9 k-mesh, bands at 83 k-points): 34 s on 16 vCPUs (Intel Xeon).", "Together these used 73 vCPU-minutes."]}}